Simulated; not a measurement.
{"formula": "C17H19MnO2", "space_group": "P-1", "property": "relaxed structure and formation energy", "method": {"name": "r²SCAN+rVV10", "program": "dft", "known_error": "On molecular and organic crystals with hydrogen in our tests, none with a Hubbard U, it put 14 formation energies 0.1 eV per atom below their measured enthalpies, and made volumes 5% too small, on average. Its competing phases and elements may have used any of our builds. Put on one zero, their energies agreed within 0.13 meV per atom in nine of ten, but about one magnetic run in fifty ended in another state."}, "notes": ["DFT took every step of the relaxation. No distortion of lower symmetry was looked for, except any that an order of spins or orbitals brings, so the crystal may be unstable against one.", "The hull is built from a list of measured and predicted phases of these elements, in the same method. Most of those were relaxed by a learned potential and then loosely by DFT, which in a few left the potential's cell as it was.", "In our tests the cohesive energies of 22 transition metals missed by 0.4 eV per atom on average, and a compound carries its elements' errors in proportion.", "The formation energy leaves out zero-point energy, which matters with so much hydrogen.", "The cohesive energy is relative to free atoms, and not to free molecules.", "An organic compound can lie far above the hull and still keep, since its bonds change only over high barriers.", "The groups are judged by their atoms' distances, and leave out bonds to metals.", "A label such as H1 counts that element's sites, in the structure's order.", "The formation energy is relative to antiferromagnetic δ-Mn (lower in r²SCAN+rVV10 than its usual form), H₂ molecules, graphite and O₂ molecules.", "Our list of phases has no other structure of this formula, so none was compared.", "In a crystal of molecules, the gap in r²SCAN+rVV10 was typically 35 to 45% narrower than by G₀W₀ in our tests."], "caution": "Some of these results are doubtful; see the notes after them.", "values": {"formation_energy_eV_per_atom": -0.134, "energy_above_hull_meV_per_atom": 194, "cohesive_energy_eV_per_atom": 4.87, "band_gap_eV": 2.79, "gap_is_direct": true, "least_direct_gap_eV": 2.79, "density_g_per_cm3": 1.54, "volume_Å3_per_atom": 8.6, "magnetic_order": "none", "covalent_groups_of_non_metals_per_formula_unit": {"C10H14": 1, "C5H5": 1, "CO": 2}, "dimensions_of_bonding": 0, "is_polar": false, "nearest_neighbours_Å": {"H–C": 1.08, "C–O": 1.16, "C–C": 1.42, "Mn–C": 1.75}, "neighbours": {"Mn": "8 C (3 at 1.75 to 1.85 and 5 at 2.15 to 2.17 Å)", "H1, H2, H3, H4, H5, H6, H7, H8, H9, H10, H11, H12, H13, H14, H15, H16, H17, H18 and H19": "1 C at 1.08 to 1.10 Å", "C1 and C6": "1 O at 1.16 Å and 1 Mn at 1.75 Å (O–C–Mn 178 to 179°)", "C2, C3, C8, C10 and C12": "1 H at 1.08 Å, 2 C at 1.42 Å (C–C–C 107 to 109°) and 1 Mn at 2.15 to 2.17 Å", "C4, C9, C13, C14 and C16": "2 H at 1.09 to 1.10 Å (107° apart) and 2 C at 1.52 to 1.55 Å (C–C–C 109 to 110°)", "C5, C11, C15 and C17": "1 H at 1.09 to 1.10 Å and 3 C at 1.51 to 1.55 Å", "C7": "2 C at 1.51 Å (110° apart) and 1 Mn at 1.85 Å", "O1 and O2": "1 C at 1.16 Å"}, "lowest_mixture_of_other_formulas": [{"formula": "CH4", "space_group": "I-43m", "share_of_atoms": 0.577, "formation_energy_eV_per_atom": -0.258, "structure_is_from": "the Materials Project"}, {"formula": "C", "share_of_atoms": 0.321}, {"formula": "MnO(OH)", "space_group": "P2_1/c", "share_of_atoms": 0.103, "formation_energy_eV_per_atom": -1.754, "structure_is_from": "the Materials Project"}], "energy_above_that_mixture_meV_per_atom": 194}, "structure": {"cell": {"a": 6.644, "b": 9.38, "c": 12.054, "alpha": 104.13, "beta": 102.88, "gamma": 104.85}, "sites": [["Mn", "2i", 0.1014, 0.1086, 0.2874], ["H", "2i", -0.0122, 0.3098, 0.054], ["H", "2i", 0.0191, 0.614, 0.7354], ["H", "2i", 0.0395, 0.2007, 0.8814], ["H", "2i", 0.027, 0.5105, 0.1102], ["H", "2i", 0.0996, 0.176, 0.665], ["H", "2i", 0.2081, 0.6601, 0.3254], ["H", "2i", 0.2302, 0.4832, 0.6911], ["H", "2i", 0.2654, 0.0307, 0.5018], ["H", "2i", 0.2963, 0.4636, 0.0004], ["H", "2i", 0.314, 0.5731, 0.4279], ["H", "2i", 0.3207, 0.2202, 0.0449], ["H", "2i", 0.3637, 0.9864, 0.1513], ["H", "2i", 0.3581, 0.5103, 0.5815], ["H", "2i", 0.3701, 0.351, 0.8377], ["H", "2i", 0.4009, 0.7095, 0.1681], ["H", "2i", 0.3862, 0.2712, 0.6266], ["H", "2i", 0.417, 0.6408, 0.9089], ["H", "2i", 0.4478, 0.8672, 0.6094], ["H", "2i", 0.4592, 0.7555, 0.7513], ["C", "2i", 0.0062, 0.2121, 0.3946], ["C", "2i", 0.0456, 0.885, 0.3181], ["C", "2i", 0.0783, 0.8721, 0.2042], ["C", "2i", 0.1025, 0.4207, 0.1181], ["C", "2i", 0.1386, 0.413, 0.2473], ["C", "2i", 0.1355, 0.9138, 0.8239], ["C", "2i", 0.2402, 0.2889, 0.2601], ["C", "2i", 0.2385, 0.9948, 0.406], ["C", "2i", 0.289, 0.574, 0.3354], ["C", "2i", 0.2923, 0.9713, 0.2216], ["C", "2i", 0.3218, 0.4599, 0.0925], ["C", "2i", 0.3913, 0.0474, 0.3469], ["C", "2i", 0.3889, 0.5087, 0.6741], ["C", "2i", 0.4243, 0.3349, 0.1082], ["C", "2i", 0.46, 0.3298, 0.2383], ["C", "2i", 0.4725, 0.6195, 0.1805], ["C", "2i", 0.5074, 0.6151, 0.3095], ["O", "2i", 0.0614, 0.7203, 0.5365], ["O", "2i", 0.2907, 0.9274, 0.8982]], "relaxed_in": "r²SCAN+rVV10", "before_relaxation": {"source": "a measured one from the Crystallography Open Database", "space_group": "P-1", "cell": {"a": 6.739, "b": 9.534, "c": 12.317, "alpha": 104.2, "beta": 102.87, "gamma": 104.9}, "sites": [["Mn", "2i", 0.0994, 0.1051, 0.2871], ["H", "2i", 0.0026, 0.3116, 0.0576], ["H", "2i", 0.0124, 0.6221, 0.743], ["H", "2i", 0.0211, 0.1957, 0.8624], ["H", "2i", 0.0283, 0.4899, 0.1048], ["H", "2i", 0.0763, 0.1656, 0.6624], ["H", "2i", 0.2084, 0.6417, 0.3216], ["H", "2i", 0.2584, 0.4887, 0.6897], ["H", "2i", 0.2605, 0.0317, 0.49], ["H", "2i", 0.2985, 0.4595, 0.0116], ["H", "2i", 0.299, 0.5606, 0.412], ["H", "2i", 0.3272, 0.2316, 0.0518], ["H", "2i", 0.3539, 0.9819, 0.1666], ["H", "2i", 0.3786, 0.5179, 0.5947], ["H", "2i", 0.3941, 0.3591, 0.8322], ["H", "2i", 0.3977, 0.6916, 0.1715], ["H", "2i", 0.4091, 0.2907, 0.6349], ["H", "2i", 0.4376, 0.6423, 0.9058], ["H", "2i", 0.4732, 0.8771, 0.6161], ["H", "2i", 0.4783, 0.7529, 0.7536], ["C", "2i", 0.0044, 0.2117, 0.3928], ["C", "2i", 0.0491, 0.8876, 0.3226], ["C", "2i", 0.0803, 0.8706, 0.2108], ["C", "2i", 0.0977, 0.4122, 0.115], ["C", "2i", 0.1306, 0.4046, 0.2423], ["C", "2i", 0.1413, 0.9227, 0.8238], ["C", "2i", 0.2323, 0.2817, 0.2566], ["C", "2i", 0.2372, 0.9976, 0.4076], ["C", "2i", 0.2778, 0.5636, 0.3305], ["C", "2i", 0.2906, 0.9705, 0.2269], ["C", "2i", 0.3184, 0.4552, 0.0935], ["C", "2i", 0.3868, 0.0488, 0.3479], ["C", "2i", 0.4008, 0.515, 0.6762], ["C", "2i", 0.421, 0.3327, 0.1091], ["C", "2i", 0.4519, 0.3257, 0.236], ["C", "2i", 0.4643, 0.6127, 0.182], ["C", "2i", 0.4958, 0.607, 0.3078], ["O", "2i", 0.061, 0.7191, 0.5408], ["O", "2i", 0.2943, 0.9369, 0.8963]]}}, "measured": ["Measured at 100 K: a = 6.739 Å, b = 9.534 Å, c = 12.317 Å, α = 104.20°, β = 102.87° and γ = 104.90° (Journal of the American Chemical Society, 2013; COD 4119919). The relaxed volume is 5.0% smaller. In the measured cell, the relaxed fractional coordinates put every atom but H within 0.11 Å of its measured place, and every H within 0.23 Å. A measured place of H is often rough, above all where it was found with X-rays, which hardly see H and put it too near the atom that it is bonded to."], "notes_on_the_results": {"notes": ["The strongest bonds, judged by their lengths, form separate MnH₁₉C₁₇O₂ groups, and the shortest contact between those is H–H at 2.06 Å. Between atoms other than H it is O–O at 3.00 Å.", "Started from a learned potential's guess instead, DFT ends with 76 of the 78 atoms over 0.15 Å from the places that are given, by up to 0.68 Å for H, in a cell that is strained by up to 5%. That is 8 meV lower for all 78 atoms together.", "No moments survive from a start with parallel spins.", "The band gap is direct, at the zone-boundary point k = (0.5, 0, −0.5). The valence bands are as high at the zone-boundary point k = (0.5, 0, 0), to within 0.01 eV. Here k is in the reciprocal axes of the conventional cell."]}, "run_times": {"relaxation_and_ground_state": ["The learned potential PET-OMat, first guess at the structure, which DFT may not use (78 atoms): 44 s on 4 vCPUs (AMD EPYC).", "r²SCAN+rVV10 single point, 2 runs (78 atoms, 18 k-points, spin-polarised): 18 to 20 s each on 16 vCPUs (AMD EPYC).", "r²SCAN+rVV10 relaxation, 7 runs (78 atoms): from 13 s (12 k-points, 3 steps) to 55 s (18 k-points, 15 steps) on 16 vCPUs (AMD EPYC), summing to 3.8 min.", "r²SCAN+rVV10 single point with band energies, 2 runs (78 atoms, 18 k-points): 25 s (bands at 53 k-points) and 37 s (bands at 90 k-points) on 16 vCPUs (AMD EPYC).", "Together these used 91 vCPU-minutes."]}}